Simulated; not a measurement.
{"formula": "Pr2MoTe4O14", "space_group": "P-1", "property": "refractive index and optical absorption", "method": {"name": "r²SCAN by independent particles, moved to HSE06's gap, without excitons, local fields, phonons or spin–orbit coupling", "program": "our DFT code", "known_error": "We have no test with 4f electrons held in the core, and in our tests on 54 other crystals with direct gaps over 1.2 eV, it missed the refractive index measured below the gap by 3% on average."}, "notes": ["If p, d or f levels of Te form a band edge, spin–orbit coupling mixes them, which can brighten a weak or forbidden transition, though not one that parity forbids, and can shrink the spread between polarisations. The 4f electrons of Pr are held in the core, so every transition from or to them is missing, and the real crystal can absorb light below these onsets.", "The onsets share the error of HSE06's gap. In our tests on 35 oxides of early transition metals to which it gave over 4 eV, HSE06's gap was always wider than the measured one, mostly an edge of absorption, by 1.0 eV on average.", "The remaining notes are on the crystal's structure and ground state.", "Pr is calculated as trivalent, with its 4f electrons held in the core, so their moment and levels are left out. Its PAW file is pslibrary's, regenerated with an added f projector that was set by agreement with VASP.", "Pr's filled 4f level can really lie above the anions' bands, and narrow the gap greatly.", "The gap in r²SCAN is usually too narrow, unless a real 4f level lies inside it.", "The ground state's values with spin–orbit coupling are our DFT code's without it, plus the changes that VASP finds in r²SCAN, since our DFT code can't add it with our PAW files that hold 4f electrons in the core."], "structure": {"cell": {"a": 7.02, "b": 10.038, "c": 10.219, "alpha": 89.82, "beta": 72.62, "gamma": 86.7}, "sites": [["Pr", "2i", 0.1481, 0.1941, 0.4141], ["Pr", "2i", 0.2835, 0.9613, 0.7125], ["Mo", "2i", 0.0244, 0.4641, 0.7324], ["Te", "2i", 0.1406, 0.2277, 0.04], ["Te", "2i", 0.2391, 0.8923, 0.2189], ["Te", "2i", 0.4222, 0.6673, 0.8733], ["Te", "2i", 0.4392, 0.7073, 0.4549], ["O", "2i", -0.0017, 0.9141, 0.3634], ["O", "2i", 0.0832, 0.1077, 0.1888], ["O", "2i", 0.1061, 0.3839, 0.5691], ["O", "2i", 0.1046, 0.6441, 0.1428], ["O", "2i", 0.1323, 0.3887, 0.2671], ["O", "2i", 0.1957, 0.107, 0.8977], ["O", "2i", 0.2035, 0.789, 0.5681], ["O", "2i", 0.2089, 0.7957, 0.9048], ["O", "2i", 0.2393, 0.5093, 0.7732], ["O", "2i", 0.3648, 0.7347, 0.2898], ["O", "2i", 0.3745, 0.0066, 0.2987], ["O", "2i", 0.4062, 0.1469, 0.5468], ["O", "2i", 0.4284, 0.217, 0.0442], ["O", "2i", 0.483, 0.2722, 0.3076]], "relaxed_in": "r²SCAN", "starting_structure": "a measured one from the Crystallography Open Database"}, "values": {"refractive_index_at_long_wavelengths": 2.01, "electronic_permittivity": 4.03, "refractive_index_at_589_nm": 2.06, "refractive_index_at_589_nm_by_polarisation": {"at 17° from b": 2.01, "at 33° from c": 2.06, "at 16° from a": 2.11}, "birefringence_at_long_wavelengths": 0.092, "birefringence_at_589_nm": 0.1, "abbe_number": 27, "onset_of_direct_absorption_at_1_per_μm_eV": 4.76, "onset_above_band_gap_eV": 0.33, "onset_of_direct_absorption_at_10_per_μm_eV": 5.04, "direct_absorption_at_589_nm_per_μm": 0, "efficiency_of_an_ideal_solar_cell_0.5_μm_thick_by_direct_absorption_percent": 0.0}, "ground_state": {"method": "r²SCAN", "program": "our DFT code", "energy_above_hull_meV_per_atom": 0, "magnetic_order_without_4f_moments": "none"}, "notes_on_the_results": {"notes": ["Every transition is moved up by 0.89 eV, which makes the least direct gap 4.70 eV, as in HSE06. The band gap in HSE06 is 4.43 eV, and without phonons nothing is absorbed between the two.", "The transition across r²SCAN's least direct gap, at Γ, is forbidden or nearly so: its Kane energy 2|p|²/m is under 0.01 eV. The first transition at that point whose mean Kane energy is 1 eV or more lies 0.86 eV higher.", "Some polarisation reaches 1 per μm at 4.73 eV, and at 4.83 eV all of them do, a spread of 0.10 eV. The first polarisation lies at 20° from a and the last at 23° from b, 73° apart.", "Up to 12 eV, the mean ε₂, smoothed by 0.1 eV, has peaks of 5.0 at 6.7 eV and 5.0 at 8.6 eV."]}, "run_times": {"this_property": ["Our DFT code, HSE06 single point with band energies (42 atoms, 12 k-points, bands at 7 k-points): 6.7 min on 32 vCPUs (AMD EPYC).", "Our DFT code, r²SCAN single point with independent-particle optics (42 atoms, 24 k-points, 12-point k-mesh for the optics, 353 bands, k·p interpolation between the k-points): 75 s on 16 vCPUs (AMD EPYC).", "Our DFT code, r²SCAN single point with independent-particle optics (42 atoms, 24 k-points, 1 k-point for the optics, 107 empty bands): 50 s on 16 vCPUs (AMD EPYC).", "Together these used 4.1 vCPU-hours."]}}